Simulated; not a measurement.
{"formula": "C10H14O4Pd", "space_group": "P2_1/c", "property": "effective masses", "method": {"name": "r²SCAN+rVV10 without spin–orbit coupling or phonons, as the bare bands' conductivity masses, averaged over each edge's carriers at 300 K", "program": "The DFT code and BoltzTraP2 26.3.1", "known_error": "We have no test on crystals of molecules or on bands as narrow as its electrons', whose masses depend strongly on the functional, and whose real carriers often hop as small polarons."}, "notes": ["A carrier's mass is the harmonic mean over directions.", "The distance to the next band is the least at one k-point, among the states within 0.1 eV of the edge.", "A density-of-states mass gives the effective density of states at 300 K, and can lie under the conductivity mass where a band isn't parabolic.", "Values are capped at 50 mₑ. A heavier mass is only rough, and the interpolation's noise can make it far too light.", "Coordinates of k are in the reciprocal axes of the conventional cell.", "The remaining notes are on the crystal's structure and ground state.", "In a crystal of molecules, the gap in r²SCAN+rVV10 was typically 35 to 45% narrower than by G₀W₀ in our tests."], "caution": "Some of these results are doubtful; see the notes after them.", "structure": {"cell": {"a": 9.61, "b": 5.382, "c": 12.665, "beta": 129.17}, "sites": [["Pd", "2a", 0, 0, 0], ["H", "4e", 0.0552, 0.1592, 0.7152], ["H", "4e", 0.2903, 0.5043, 0.8759], ["H", "4e", 0.2629, 0.7411, 0.9581], ["H", "4e", 0.3749, 0.1934, 0.7574], ["H", "4e", 0.4101, 0.013, 0.5544], ["H", "4e", 0.3821, 0.0764, 0.8908], ["H", "4e", 0.4902, 0.5883, 0.3378], ["C", "4e", 0.0427, 0.5111, 0.1642], ["C", "4e", 0.1315, 0.101, 0.4328], ["C", "4e", 0.2014, 0.6125, 0.2], ["C", "4e", 0.2837, 0.542, 0.9576], ["C", "4e", 0.3738, 0.0226, 0.8038], ["O", "4e", 0.177, 0.2023, 0.0044], ["O", "4e", 0.2148, 0.6917, 0.6501]], "relaxed_in": "r²SCAN+rVV10", "starting_structure": "a measured one from the Crystallography Open Database"}, "values": {"electron_mass_mₑ": 24, "electron_masses_by_direction_mₑ": {"along b": 16, "at 5° from the normal to the bc plane": 23, "at 5° from c": "over 50"}, "electron_density_of_states_mass_mₑ": 17, "effective_density_of_conduction_states_at_300_K_per_cm3": 1.7e+21, "conduction_bottom_at": "near k = (0.47, 0.34, 0.04)", "distance_to_the_next_conduction_band_eV": 0.0, "hole_mass_mₑ": 2.8, "hole_masses_by_direction_mₑ": {"along b": 0.93, "at 19° from the normal to the ab plane": "over 50", "at 19° from a": "over 50"}, "hole_density_of_states_mass_mₑ": 10, "effective_density_of_valence_states_at_300_K_per_cm3": 8.2e+20, "valence_top_at": "zone-boundary point k = (0, 0.5, 0)", "distance_to_the_next_valence_band_eV": 0.0}, "ground_state": {"method": "r²SCAN+rVV10", "program": "dft", "energy_above_hull_meV_per_atom": 179, "magnetic_order": "none"}, "notes_on_the_results": {"notes": ["Electrons, whose edge lies at a point near k = (0.47, 0.34, 0.04): 16.5 mₑ along b, 22.7 at 5° from the normal to the bc plane and 56 at 5° from c, with a harmonic mean of 24.5. Their density-of-states mass, with all bands and valleys, is 16.6 mₑ. At the edge's own wavevector, the next band lies 0.09 eV higher. Among the states within 0.1 eV of the edge, that vertical distance falls to zero.", "Holes, whose edge lies at the zone-boundary point k = (0, 0.5, 0): 0.93 mₑ along b, 220 at 19° from the normal to the ab plane and 840 at 19° from a, with a harmonic mean of 2.76. Their density-of-states mass, with all bands and valleys, is 10.3 mₑ. Two bands meet at the edge, to within 5 meV.", "HSE06 puts the conduction bottom at zone-boundary point k = (0, 0.5, 0), so the electrons' masses may differ from these.", "The remaining notes are on the crystal's structure and ground state.", "Its volume ends 5% smaller and its cell's c ends 7% shorter than in the measured structure from which it began. The calculation leaves out thermal and zero-point expansion."]}, "run_times": {"this_property": ["r²SCAN+rVV10 single point with band energies, 6 runs (58 atoms, 24 k-points): from 7 s (bands at 2 k-points) to 40 s (bands at 320 k-points) on 16 vCPUs, summing to 2.7 min.", "BoltzTraP2, band interpolation and Boltzmann transport (58 atoms, 10 bands, 528 irreducible k-points): 5 s on 4 vCPUs (Intel Xeon).", "Together these used 44 vCPU-minutes."]}}